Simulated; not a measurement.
{"layers_of": "Si", "formula": "Si", "series": "Only the coverage changes.", "face": "Mo(321)", "about": "Part of a network of reactions for the thermal atomic layer deposition of Mo on itself. The slab was cut from the crystal at rev-vdW-DF2's lattice (a = 3.149 Å), and is 8.2 Å thick, with its lowest 45% of atoms held. It has narrow (110) terraces, between close-packed steps. In rev-vdW-DF2's tests of this slab with Cl, CO and an adatom, a finer k-mesh than the energies' moved an energy of adsorption by up to 0.02 eV (0.9%), a wider cell (where the site was the same) by 0.010 eV (0.5%), and more held layers by 0.007 eV (0.4%), where the percentages are of those energies' mean size.", "method": "Plane-wave PAW DFT in our DFT code. rev-vdW-DF2 made the structures and vibrations, from starts that learned potentials proposed, and r²SCAN+rVV10, optB88-vdW and RPBE are single points on those structures. optB88-vdW is close kin to rev-vdW-DF2, so their agreement shows little. RPBE has no dispersion, so it binds large fragments too weakly, to the slab and to each other. A star marks what is adsorbed. Energies are electronic, with no zero-point energy unless they say so. PET-MAD ran with D3 dispersion. The slab is Mo66, with its lowest 30 atoms held, in a cell of 1.11 nm² by 25 Å, with a dipole correction. Its k-mesh is 2×2 shifted for structures and 3×3 for energies, which are extrapolated from a Gaussian smearing of 0.2 eV. Each energy had a search for lower electronic states. rev-vdW-DF2's also tested for a magnet, and the other methods have spin only where it found one. Each layer is the lowest that was found with every copy whole and touching the slab, and with no atom of the slab over about 1.8 Å from its site. It has to repeat with the cell, so an order that doesn't fit is missed. Copies may not come within bonding distance, of about 1.25 single bonds, except by metal, Si or B atoms, or as bare P. Nothing here tests a layer against breaking up, or against a compound of the film.", "known_errors": ["Against 9 binding energies of H, O and small molecules on Ru, Rh and Ir, derived from measurements, the mean absolute error was 0.33 eV (29% of the mean size) in rev-vdW-DF2, 0.49 (43%) in r²SCAN+rVV10, 0.33 (29%) in optB88-vdW and 0.29 (25%) in RPBE. In rev-vdW-DF2, all of them were too strong. RPBE's error is mostly that of NH₃ and two alkanes, which it binds too weakly or not at all. In rev-vdW-DF2, 7 differences between them of over 0.2 eV (0.61 on average) were 25% off, and 100% had the right sign. So rev-vdW-DF2 missed our pass mark (0.2 eV and 25%, with differences under 50% off and 85% right in sign). Trends between faces are barely tested. No measured case had a halogen, a precursor or a large ligand, or was on Mo or a compound.", "Against the 7 densest layers seen in vacuum on Ru and Rh, the mean absolute error was 0.10 of a layer (17% of the mean size) in rev-vdW-DF2, 0.14 (23%) in r²SCAN+rVV10, 0.10 (17%) in optB88-vdW and 0.08 (14%) in RPBE. Ours end where one more molecule binds by under 30 kT, partly at assumed temperatures, and Cl's and Br's were 56% and 31% too dense in rev-vdW-DF2, though slow sticking may limit the measured ones. Against 2 measured falls of binding with coverage on Ru, the mean absolute error was 0.18 eV (41% of the mean size) in rev-vdW-DF2, 0.15 (34%) in r²SCAN+rVV10, 0.18 (40%) in optB88-vdW and 0.07 (16%) in RPBE. So rev-vdW-DF2 met our pass mark (20% in the layers, and 0.2 eV and 50% in the falls). No measured case was of a large ligand, or on Mo or a compound.", "For 42 random fragments and faces, a search twice as long from another seed differed by 0.010 eV a copy on average over 216 counts (4% of their mean change with coverage), and 0.24 at worst, where no atom of the slab had moved by over 0.8 Å. Where one had, it was 0.037 eV a copy on average over 69 counts (11% of their mean change with coverage), and 0.23 at worst.", "In 54 random cases with no spin in the narrower cells, VASP's r²SCAN+rVV10 gave the changes in a copy's mean energy with coverage within 0.011 eV of this program's on average (2.4% of their mean size), and 0.05 eV at worst."], "search": "At each count the learned potential PET-MAD began 64 to 96 relaxations, of ordered and random arrangements and of changes to the lowest. Another learned potential also ranked the lowest, with short anneals. DFT relaxed up to 4 of each count, and a lower one may exist.", "reaction": "SiH4(g) → Si* + 2 H2(g)", "how_to_read": "A further copy's energy is the mean for those added since the row before. Structures have z from the clean slab's highest atom. Only the last listed copy vibrates, with everything else still, and it needn't be a typical one.", "clean_face_in_rev-vdW-DF2": {"sides_Å": [[9.96, 0.0], [-1.99, 11.18]], "repeats_of_its_smallest_cell": 6, "work_function_eV": 4.45, "highest_atoms_Å": "Mo 5.02 -0.02 -2.32; Mo 5.02 9.29 -2.31; Mo 3.02 1.84 -2.32; Mo 7.01 7.43 -2.32; Mo -0.96 5.56 -2.31; Mo 1.03 3.70 -2.32; Mo 6.00 2.38 -1.45; Mo 7.99 0.52 -1.45; Mo 4.01 4.24 -1.45; Mo 7.99 9.83 -1.45; Mo 0.03 7.97 -1.45; Mo 2.02 6.10 -1.45; Mo 0.97 10.40 -0.74; Mo 2.96 8.54 -0.74; Mo 0.97 1.08 -0.74; Mo 4.95 6.67 -0.74; Mo 6.94 4.81 -0.74; Mo 8.93 2.95 -0.74; Mo 3.97 10.88 0.00; Mo 5.96 9.02 0.00; Mo 3.96 1.57 0.00; Mo 7.95 7.16 0.00; Mo -0.02 5.30 0.00; Mo 1.97 3.43 0.00"}, "layers": [{"copies": 1, "per_nm²": 0.9, "each_further_copy_eV": {"rev-vdW-DF2": -1.8, "r²SCAN+rVV10": -1.89, "optB88-vdW": -1.64, "RPBE": -1.51, "range": "0.38 eV, 22% of their mean size (0.25 eV without RPBE)", "signs": "agree"}, "in_rev-vdW-DF2": {"copies_by_their_bonds": {"Si to 6 Mo": 1}, "bonds_to_the_slab_Å": {"Si–Mo": "2.51 to 3.06"}, "mean_bader_charge_e": -0.41, "work_function_eV": 4.55, "largest_move_of_a_slab_atom_Å": 0.15, "the_last_copy's_wavenumbers_cm-1": "158 248 292", "structure_Å": "Si 8.98 0.16 0.67"}}, {"copies": 3, "per_nm²": 2.7, "each_further_copy_eV": {"rev-vdW-DF2": -1.79, "r²SCAN+rVV10": -1.9, "optB88-vdW": -1.62, "RPBE": -1.49, "range": "0.41 eV, 24% of their mean size (0.28 eV without RPBE)", "signs": "agree"}, "mean_of_all_copies_eV": {"rev-vdW-DF2": -1.8, "r²SCAN+rVV10": -1.89, "optB88-vdW": -1.63, "RPBE": -1.5}, "in_rev-vdW-DF2": {"copies_by_their_bonds": {"Si to 6 Mo": 3}, "bonds_to_the_slab_Å": {"Si–Mo": "2.52 to 3.11"}, "to_the_nearest_other_copy_Å": "5.45", "mean_bader_charge_e": -0.41, "work_function_eV": 4.76, "largest_move_of_a_slab_atom_Å": 0.13, "the_last_copy's_wavenumbers_cm-1": "151 246 291", "structure_Å": "Si 5.04 3.89 0.68; Si 1.05 7.61 0.68; Si 9.02 0.16 0.68"}}, {"copies": 6, "per_nm²": 5.4, "each_further_copy_eV": {"rev-vdW-DF2": -1.68, "r²SCAN+rVV10": -1.8, "optB88-vdW": -1.45, "RPBE": -1.44, "range": "0.36 eV, 23% of their mean size (0.35 eV without RPBE)", "signs": "agree"}, "mean_of_all_copies_eV": {"rev-vdW-DF2": -1.74, "r²SCAN+rVV10": -1.85, "optB88-vdW": -1.54, "RPBE": -1.47}, "in_rev-vdW-DF2": {"copies_by_their_bonds": {"Si to 6 Mo": 6}, "bonds_to_the_slab_Å": {"Si–Mo": "2.53 to 3.07"}, "to_the_nearest_other_copy_Å": "2.72 to 2.73", "contacts_of_bonding_length_between_copies": {"Si–Si": 6}, "mean_bader_charge_e": -0.33, "work_function_eV": 4.76, "largest_move_of_a_slab_atom_Å": 0.17, "the_last_copy's_wavenumbers_cm-1": "151 231 274", "structure_Å": "Si 6.85 2.19 0.79; Si -1.11 9.64 0.79; Si 8.85 0.33 0.79; Si 0.88 7.78 0.79; Si 2.87 5.92 0.79; Si 4.86 4.06 0.79"}}, {"copies": 7, "per_nm²": 6.3, "each_further_copy_eV": {"rev-vdW-DF2": -0.74, "r²SCAN+rVV10": -0.71, "optB88-vdW": -0.59, "RPBE": -0.45, "range": "0.29 eV, 47% of their mean size (0.15 eV without RPBE)", "signs": "agree"}, "mean_of_all_copies_eV": {"rev-vdW-DF2": -1.6, "r²SCAN+rVV10": -1.69, "optB88-vdW": -1.4, "RPBE": -1.32}, "in_rev-vdW-DF2": {"copies_by_their_bonds": {"Si to 6 Mo": 6, "Si to 4 Mo": 1}, "bonds_to_the_slab_Å": {"Si–Mo": "2.49 to 3.18"}, "to_the_nearest_other_copy_Å": "2.56 to 2.73", "contacts_of_bonding_length_between_copies": {"Si–Si": 7}, "mean_bader_charge_e": -0.3, "work_function_eV": 4.84, "largest_move_of_a_slab_atom_Å": 0.18, "the_last_copy_is_bonded": "Si to 6 Mo", "the_last_copy's_wavenumbers_cm-1": "166 233 273", "structure_Å": "Si 6.76 2.23 0.78; Si -1.08 9.61 0.77; Si 8.87 0.42 0.87; Si 4.83 4.07 0.77; Si 0.25 2.51 1.54; Si 0.89 7.73 0.80; Si 2.89 5.90 0.78"}}, {"copies": 9, "per_nm²": 8.1, "each_further_copy_eV": {"rev-vdW-DF2": -0.85, "r²SCAN+rVV10": -0.83, "optB88-vdW": -0.68, "RPBE": -0.56, "range": "0.29 eV, 40% of their mean size (0.17 eV without RPBE)", "signs": "agree"}, "mean_of_all_copies_eV": {"rev-vdW-DF2": -1.43, "r²SCAN+rVV10": -1.49, "optB88-vdW": -1.24, "RPBE": -1.15}, "in_rev-vdW-DF2": {"copies_by_their_bonds": {"Si to 6 Mo": 6, "Si to 4 Mo": 2, "Si to 3 Mo": 1}, "bonds_to_the_slab_Å": {"Si–Mo": "2.46 to 3.17"}, "to_the_nearest_other_copy_Å": "2.40 to 2.65", "contacts_of_bonding_length_between_copies": {"Si–Si": 9}, "mean_bader_charge_e": -0.26, "work_function_eV": 4.91, "largest_move_of_a_slab_atom_Å": 0.21, "the_last_copy_is_bonded": "Si to 4 Mo", "the_last_copy's_wavenumbers_cm-1": "134 227 268", "structure_Å": "Si 6.78 2.20 0.76; Si -1.13 9.56 0.78; Si 8.80 0.35 0.87; Si 0.83 7.77 0.80; Si 2.95 5.91 0.88; Si 4.90 4.05 0.77; Si 0.21 2.22 1.69; Si 2.25 0.96 1.59; Si 4.22 8.06 1.53"}}, {"copies": 12, "per_nm²": 10.8, "each_further_copy_eV": {"rev-vdW-DF2": -0.74, "r²SCAN+rVV10": -0.68, "optB88-vdW": -0.56, "RPBE": -0.44, "range": "0.30 eV, 50% of their mean size (0.18 eV without RPBE)", "signs": "agree"}, "mean_of_all_copies_eV": {"rev-vdW-DF2": -1.26, "r²SCAN+rVV10": -1.29, "optB88-vdW": -1.07, "RPBE": -0.98}, "in_rev-vdW-DF2": {"copies_by_their_bonds": {"Si to 4 Mo": 3, "Si to 3 Mo": 3, "Si to 5 Mo": 3, "Si to 6 Mo": 3}, "bonds_to_the_slab_Å": {"Si–Mo": "2.48 to 3.06"}, "to_the_nearest_other_copy_Å": "2.41 to 2.62", "contacts_of_bonding_length_between_copies": {"Si–Si": 12}, "mean_bader_charge_e": -0.21, "work_function_eV": 5.03, "largest_move_of_a_slab_atom_Å": 0.25, "the_last_copy_is_bonded": "Si to 6 Mo", "the_last_copy's_wavenumbers_cm-1": "179 228 275", "structure_Å": "Si 2.23 0.93 1.65; Si 4.22 8.38 1.65; Si 8.20 4.66 1.64; Si 4.17 -1.51 1.72; Si 6.16 5.94 1.72; Si 0.19 2.21 1.72; Si 4.80 4.09 0.89; Si 8.78 0.36 0.89; Si 0.82 7.81 0.89; Si -1.14 9.54 0.77; Si 2.84 5.82 0.77; Si 6.82 2.09 0.78"}}, {"copies": 15, "per_nm²": 13.5, "each_further_copy_eV": {"rev-vdW-DF2": -0.42, "r²SCAN+rVV10": -0.39, "optB88-vdW": -0.29, "RPBE": -0.17, "range": "0.25 eV, 79% of their mean size (0.13 eV without RPBE)", "signs": "agree"}, "mean_of_all_copies_eV": {"rev-vdW-DF2": -1.09, "r²SCAN+rVV10": -1.11, "optB88-vdW": -0.91, "RPBE": -0.81}, "in_rev-vdW-DF2": {"copies_by_their_bonds": {"Si to 3 Mo": 7, "Si to 6 Mo": 3, "Si to 5 Mo": 2, "Si to 1 Mo": 1, "Si to 2 Mo": 1, "Si to 4 Mo": 1}, "bonds_to_the_slab_Å": {"Si–Mo": "2.46 to 3.15"}, "to_the_nearest_other_copy_Å": "2.31 to 2.52", "contacts_of_bonding_length_between_copies": {"Si–Si": 19}, "mean_bader_charge_e": -0.16, "work_function_eV": 4.74, "largest_move_of_a_slab_atom_Å": 0.28, "the_last_copy_is_bonded": "Si to 4 Mo", "the_last_copy's_wavenumbers_cm-1": "164 261 342", "structure_Å": "Si 6.90 2.12 0.73; Si 4.26 12.24 2.76; Si 4.10 0.25 2.18; Si 4.22 7.83 1.74; Si 4.74 4.15 0.85; Si 2.83 5.96 0.79; Si 5.88 10.69 2.02; Si 0.50 7.85 0.99; Si 9.38 1.19 1.29; Si 2.02 1.38 1.72; Si 0.15 3.40 1.93; Si -1.24 9.56 0.76; Si 2.24 9.14 1.81; Si 6.08 5.98 1.77; Si 8.17 4.79 1.64"}}, {"copies": 18, "per_nm²": 16.2, "each_further_copy_eV": {"rev-vdW-DF2": -0.25, "r²SCAN+rVV10": -0.17, "optB88-vdW": -0.1, "RPBE": 0.03, "range": "0.28 eV, 204% of their mean size (0.15 eV without RPBE)", "signs": "too near zero to tell"}, "mean_of_all_copies_eV": {"rev-vdW-DF2": -0.95, "r²SCAN+rVV10": -0.96, "optB88-vdW": -0.78, "RPBE": -0.67}, "in_rev-vdW-DF2": {"copies_by_their_bonds": {"Si to 3 Mo": 5, "Si to 2 Mo": 4, "Si to 6 Mo": 4, "Si to 1 Mo": 2, "Si to 4 Mo": 2, "Si to 5 Mo": 1}, "bonds_to_the_slab_Å": {"Si–Mo": "2.49 to 3.19"}, "to_the_nearest_other_copy_Å": "2.31 to 2.44", "contacts_of_bonding_length_between_copies": {"Si–Si": 29}, "mean_bader_charge_e": -0.12, "work_function_eV": 4.81, "largest_move_of_a_slab_atom_Å": 0.35, "the_last_copy_is_bonded": "Si to 6 Mo", "the_last_copy's_wavenumbers_cm-1": "180 262 371", "structure_Å": "Si 6.07 10.30 2.74; Si -0.80 9.79 0.84; Si 3.58 3.30 2.52; Si 6.85 2.07 0.79; Si 7.77 8.64 2.34; Si 0.59 6.65 2.88; Si 3.72 7.05 1.46; Si 0.27 2.61 1.64; Si 4.96 4.04 0.71; Si 8.90 0.17 0.78; Si 6.03 6.25 1.54; Si 2.20 5.23 1.94; Si 8.18 3.67 1.85; Si 8.29 6.02 2.42; Si 0.30 12.48 2.10; Si 3.97 9.30 2.11; Si 3.92 -0.62 1.69; Si 1.08 7.64 0.75"}}], "denser_layers": "With 24 copies DFT's relaxations left no such layer: a copy rose out of contact with the slab (5 starts). So the last row is where the search ended, and a real layer may saturate before or after it.", "whether_the_methods_agree_on_further_copies": {"margin_eV": 0.05, "on_each_member's_sign": {"agree": 7, "disagree": 0, "too_close_to_tell": 1}, "on_each_pair's_order": {"agree": 25, "disagree": 0, "too_close_to_tell": 3}}, "run_times": ["a search for a fragment's layers with the learned potential PET-MAD (92 atoms): 1,812 s on 16 vCPUs (AMD EPYC).", "anneals by molecular dynamics, and relaxations with a learned potential, and not DFT, 9 runs (67 to 90 atoms): 97 to 119 s each on one shared H100.", "relaxations with a learned potential, and not DFT, 9 runs (67 to 90 atoms): 1 to 3 s each on one shared H100.", "rev-vdW-DF2 relaxation of a slab in our DFT code, 33 runs (66 to 90 atoms): 29 to 539 s each on 16 vCPUs (AMD EPYC, Intel Xeon).", "rev-vdW-DF2 single point on a slab in our DFT code, with a search for lower electronic states, 10 runs (66 to 84 atoms): 16 to 501 s each on 16 vCPUs (AMD EPYC).", "r²SCAN+rVV10 single point on a slab in our DFT code, with a search for lower electronic states, 9 runs (66 to 84 atoms): 117 to 276 s each on 16 vCPUs (AMD EPYC).", "optB88-vdW single point on a slab in our DFT code, with a search for lower electronic states, 9 runs (66 to 84 atoms): 36 to 115 s each on 16 vCPUs (AMD EPYC, Intel Xeon).", "RPBE single point on a slab in our DFT code, with a search for lower electronic states, 9 runs (66 to 84 atoms): 34 to 79 s each on 16 vCPUs (AMD EPYC).", "rev-vdW-DF2 force constants of an adsorbate by finite differences in our DFT code, 8 runs (67 to 84 atoms): 111 to 181 s each on 16 vCPUs (AMD EPYC)."]}